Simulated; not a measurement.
{"formula": "BaSrTeSe", "space_group": "R3m", "property": "refractive index and optical absorption", "method": {"name": "r²SCAN+rVV10 by independent particles, moved to HSE06's gap, without excitons, local fields, phonons or spin–orbit coupling", "program": "dft", "known_error": "In our tests on 54 crystals with direct gaps over 1.2 eV, it missed the refractive index measured below the gap by 3% on average, while Abbe numbers were about a quarter too high, and absorption near the edge was often only half the measured."}, "notes": ["If p, d or f levels of Te form a band edge, spin–orbit coupling mixes them, which can shrink the spread between polarisations.", "The onsets share the error of HSE06's gap. In our tests on 150 semiconductors to which it gave 1 to 4 eV, HSE06 missed the measured gap by 0.3 eV on average, and was up to about 1 eV too narrow in ionic ones.", "Coordinates of k are in the reciprocal axes of the conventional cell.", "The remaining notes are on the crystal's structure and ground state.", "The gap in r²SCAN+rVV10 is typically 20 to 30% too narrow, by our tests.", "With spin–orbit coupling a gap in r²SCAN+rVV10 is usually too narrow, so it needn't be nearer the real one than the gap without."], "caution": "Some of these results are doubtful; see the notes after them.", "structure": {"cell": {"a": 4.682, "c": 23.055}, "sites": [["Ba", "3a", 0, 0, 0], ["Sr", "3a", 0, 0, 0.49], ["Te", "3a", 0, 0, 0.2403], ["Se", "3a", 0, 0, 0.7489]], "relaxed_in": "r²SCAN+rVV10", "starting_structure": "a calculated one from the Alexandria database"}, "values": {"refractive_index_at_long_wavelengths": 2.27, "electronic_permittivity": 5.16, "refractive_index_at_589_nm": 2.43, "refractive_index_at_589_nm_by_polarisation": {"across c": 2.43, "along c": 2.44}, "birefringence_at_long_wavelengths": 0.009, "birefringence_at_589_nm": 0.008, "abbe_number": null, "onset_of_direct_absorption_at_1_per_μm_eV": 2.96, "onset_above_band_gap_eV": 0.55, "onset_of_direct_absorption_at_10_per_μm_eV": 3.17, "direct_absorption_at_589_nm_per_μm": 0, "efficiency_of_an_ideal_solar_cell_0.5_μm_thick_by_direct_absorption_percent": 3.9}, "ground_state": {"method": "r²SCAN+rVV10", "program": "dft", "energy_above_hull_meV_per_atom": 40, "magnetic_order": "none"}, "notes_on_the_results": {"notes": ["Every transition is moved up by 0.46 eV, which makes the least direct gap 2.96 eV, as in HSE06. The band gap in HSE06 is 2.42 eV, and without phonons nothing is absorbed between the two.", "The transition across r²SCAN+rVV10's least direct gap, at the zone-boundary point k = (0, 0.5, 1), is allowed: its Kane energy 2|p|²/m is 1.6 eV, as a mean over polarisations (2.3 across c and 0.00 along c). Another strong transition lies only 0.12 eV higher, and isn't counted.", "Some polarisation reaches 1 per μm at 2.96 eV, and at 3.07 eV all of them do, a spread of 0.11 eV. By axis, it is first reached at 2.96 eV across c and 3.07 eV along c.", "Up to 10 eV, the mean ε₂, smoothed, has a peak of 8.2 at 6.4 eV.", "The mean index rises by 0.1545 from 656 to 486 nm, for an Abbe number of 9.3, which doesn't count, since the crystal absorbs at or near those wavelengths.", "Sunlight (AM1.5G) offers 7.3 mA/cm² above the band gap of 2.42 eV, of which a film 500 nm thick on a mirror, with no reflection at its front, absorbs 2.0. With only the radiative loss of a perfect absorber with that gap, a film's efficiency would be 3.9%. That counts only direct absorption. With so indirect a gap a real film also absorbs with a phonon's help, as silicon does, and could be far more efficient.", "Spin–orbit coupling, which is left out, narrows the least direct gap by 0.18 eV, and may move the onsets by as much."]}, "run_times": {"this_property": ["HSE06 single point (4 atoms, 64 k-points): 17 s on 16 vCPUs (AMD EPYC).", "r²SCAN+rVV10 single point with independent-particle optics, 2 runs (4 atoms, 108 k-points): 15 s (1 k-point for the optics, 21 empty bands) and 2.5 min (36 empty bands) on 4 vCPUs (AMD EPYC).", "Together these used 16 vCPU-minutes."]}}